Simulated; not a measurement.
{"series": "on α-cristobalite SiO₂(101) with 4.9 single silanols per nm²: GaL₃ binds at O–H and loses L as HL", "what_changes": "the ligand L", "about": "These values are gathered from the members' own records, and the series may have further members that aren't given here. A pair of members is compared in the methods that have both. The methods disagree on it if two put it in opposite orders, each by more than any stated margin, and it's otherwise too close to tell if one is within that margin. Signs are counted likewise. A percentage is null where the mean size is within the margin. Agreement between methods doesn't show that they're right.", "quantities": [{"quantity": "the barrier from the lowest earlier minimum on the surface to the saddle, in eV", "methods_and_checks": ["Plane-wave PAW DFT on slabs in the DFT code, with no zero-point terms. A learned potential proposed the structures, r²SCAN+rVV10 converged them, and any other method is a single point on those. This sort of step missed our check against measurements. Against 4 measured apparent activation energies, of silanes with silica's OH and of water with Al–CH₃, with zero-point terms added, r²SCAN+rVV10 was off by 0.27 eV on average (31% of their mean size), and too low in 2. On the same structures the error was 0.26 eV (30%) in HSE06-D3(BJ), 0.28 eV (33%) in rev-vdW-DF2, 0.48 eV (56%) in RPBE. Of 5 differences over 0.3 eV between those cases, r²SCAN+rVV10 had the right sign in 3, and was off by 0.45 eV (55%) on average. One reference was measured in supercritical CO₂, and one is our slope through two measured rates. No barrier of a metal precursor, or on a nitride, was checked. As a rough test of energies, one molecule's ligand exchanges in r²SCAN+rVV10 released this share of a whole cycle's measured heat, which includes the film's condensation: 72% for Al₂O₃. RPBE has no dispersion term, so can put a state that dispersion binds, as it does a large adsorbed molecule, far too high. The methods' agreement is therefore also counted without it. A value “on a cluster” is a hybrid's on the slab, corrected to the named method on a cluster that is cut from it, and so isn't independent of that hybrid's."], "members": [{"member": "Et", "r²SCAN+rVV10": 0.73, "CCSD(T) on a cluster": 0.91, "HSE06-D3(BJ)": 0.77, "rev-vdW-DF2": 0.67, "RPBE": 0.66, "ωB97M-V": 0.89}, {"member": "Me", "r²SCAN+rVV10": 0.72, "CCSD(T) on a cluster": 0.92, "HSE06-D3(BJ)": 0.78, "rev-vdW-DF2": 0.66, "RPBE": 0.72, "ωB97M-V": 0.89}], "agreement": {"margin": 0.03, "all methods but CCSD(T) on a cluster and RPBE": {"on_each_member's_sign": {"agree": 2, "disagree": 0}, "on_each_pair's_order": {"agree": 0, "disagree": 0, "too_close_to_tell": 1}}, "all methods": {"on_each_member's_sign": {"agree": 2, "disagree": 0}, "on_each_pair's_order": {"agree": 0, "disagree": 0, "too_close_to_tell": 1}}, "HSE06-D3(BJ) against r²SCAN+rVV10": {"on_each_member's_sign": {"agree": 2, "disagree": 0}, "on_each_pair's_order": {"agree": 0, "disagree": 0, "too_close_to_tell": 1}, "mean_difference": 0.05, "mean_absolute_difference_as_percent_of_the_mean_size": 6.9, "mean_absolute_difference_in_changes_between_members_as_percent_of_their_mean_size": null}, "rev-vdW-DF2 against r²SCAN+rVV10": {"on_each_member's_sign": {"agree": 2, "disagree": 0}, "on_each_pair's_order": {"agree": 0, "disagree": 0, "too_close_to_tell": 1}, "mean_difference": -0.06, "mean_absolute_difference_as_percent_of_the_mean_size": 8.3, "mean_absolute_difference_in_changes_between_members_as_percent_of_their_mean_size": null}, "ωB97M-V against r²SCAN+rVV10": {"on_each_member's_sign": {"agree": 2, "disagree": 0}, "on_each_pair's_order": {"agree": 0, "disagree": 0, "too_close_to_tell": 1}, "mean_difference": 0.165, "mean_absolute_difference_as_percent_of_the_mean_size": 22.8, "mean_absolute_difference_in_changes_between_members_as_percent_of_their_mean_size": null}, "CCSD(T) on a cluster against r²SCAN+rVV10": {"on_each_member's_sign": {"agree": 2, "disagree": 0}, "on_each_pair's_order": {"agree": 0, "disagree": 0, "too_close_to_tell": 1}, "mean_difference": 0.19, "mean_absolute_difference_as_percent_of_the_mean_size": 26.2, "mean_absolute_difference_in_changes_between_members_as_percent_of_their_mean_size": null}, "RPBE against r²SCAN+rVV10": {"on_each_member's_sign": {"agree": 2, "disagree": 0}, "on_each_pair's_order": {"agree": 0, "disagree": 0, "too_close_to_tell": 1}, "mean_difference": -0.035, "mean_absolute_difference_as_percent_of_the_mean_size": 4.8, "mean_absolute_difference_in_changes_between_members_as_percent_of_their_mean_size": null}}}, {"quantity": "the largest rise on the whole way from the reactants to the products, any desorption included, in eV", "methods_and_checks": ["Plane-wave PAW DFT on slabs in the DFT code, with no zero-point terms. A learned potential proposed the structures, r²SCAN+rVV10 converged them, and any other method is a single point on those. This sort of step missed our check against measurements. Against 4 measured apparent activation energies, of silanes with silica's OH and of water with Al–CH₃, with zero-point terms added, r²SCAN+rVV10 was off by 0.27 eV on average (31% of their mean size), and too low in 2. On the same structures the error was 0.26 eV (30%) in HSE06-D3(BJ), 0.28 eV (33%) in rev-vdW-DF2, 0.48 eV (56%) in RPBE. Of 5 differences over 0.3 eV between those cases, r²SCAN+rVV10 had the right sign in 3, and was off by 0.45 eV (55%) on average. One reference was measured in supercritical CO₂, and one is our slope through two measured rates. No barrier of a metal precursor, or on a nitride, was checked. As a rough test of energies, one molecule's ligand exchanges in r²SCAN+rVV10 released this share of a whole cycle's measured heat, which includes the film's condensation: 72% for Al₂O₃. RPBE has no dispersion term, so can put a state that dispersion binds, as it does a large adsorbed molecule, far too high. The methods' agreement is therefore also counted without it. A value “on a cluster” is a hybrid's on the slab, corrected to the named method on a cluster that is cut from it, and so isn't independent of that hybrid's."], "members": [{"member": "Et", "r²SCAN+rVV10": 0.73, "CCSD(T) on a cluster": 0.91, "HSE06-D3(BJ)": 0.77, "rev-vdW-DF2": 0.67, "RPBE": 0.94, "ωB97M-V": 0.89}, {"member": "Me", "r²SCAN+rVV10": 0.72, "CCSD(T) on a cluster": 0.92, "HSE06-D3(BJ)": 0.78, "rev-vdW-DF2": 0.66, "RPBE": 0.8, "ωB97M-V": 0.89}], "agreement": {"margin": 0.03, "all methods but CCSD(T) on a cluster and RPBE": {"on_each_member's_sign": {"agree": 2, "disagree": 0}, "on_each_pair's_order": {"agree": 0, "disagree": 0, "too_close_to_tell": 1}}, "all methods": {"on_each_member's_sign": {"agree": 2, "disagree": 0}, "on_each_pair's_order": {"agree": 0, "disagree": 0, "too_close_to_tell": 1}}, "HSE06-D3(BJ) against r²SCAN+rVV10": {"on_each_member's_sign": {"agree": 2, "disagree": 0}, "on_each_pair's_order": {"agree": 0, "disagree": 0, "too_close_to_tell": 1}, "mean_difference": 0.05, "mean_absolute_difference_as_percent_of_the_mean_size": 6.9, "mean_absolute_difference_in_changes_between_members_as_percent_of_their_mean_size": null}, "rev-vdW-DF2 against r²SCAN+rVV10": {"on_each_member's_sign": {"agree": 2, "disagree": 0}, "on_each_pair's_order": {"agree": 0, "disagree": 0, "too_close_to_tell": 1}, "mean_difference": -0.06, "mean_absolute_difference_as_percent_of_the_mean_size": 8.3, "mean_absolute_difference_in_changes_between_members_as_percent_of_their_mean_size": null}, "ωB97M-V against r²SCAN+rVV10": {"on_each_member's_sign": {"agree": 2, "disagree": 0}, "on_each_pair's_order": {"agree": 0, "disagree": 0, "too_close_to_tell": 1}, "mean_difference": 0.165, "mean_absolute_difference_as_percent_of_the_mean_size": 22.8, "mean_absolute_difference_in_changes_between_members_as_percent_of_their_mean_size": null}, "CCSD(T) on a cluster against r²SCAN+rVV10": {"on_each_member's_sign": {"agree": 2, "disagree": 0}, "on_each_pair's_order": {"agree": 0, "disagree": 0, "too_close_to_tell": 1}, "mean_difference": 0.19, "mean_absolute_difference_as_percent_of_the_mean_size": 26.2, "mean_absolute_difference_in_changes_between_members_as_percent_of_their_mean_size": null}, "RPBE against r²SCAN+rVV10": {"on_each_member's_sign": {"agree": 2, "disagree": 0}, "on_each_pair's_order": {"agree": 0, "disagree": 0, "too_close_to_tell": 1}, "mean_difference": 0.145, "mean_absolute_difference_as_percent_of_the_mean_size": 20.0, "mean_absolute_difference_in_changes_between_members_as_percent_of_their_mean_size": null}}}, {"quantity": "the saddle's energy from the gas, in eV", "methods_and_checks": ["Plane-wave PAW DFT on slabs in the DFT code, with no zero-point terms. A learned potential proposed the structures, r²SCAN+rVV10 converged them, and any other method is a single point on those. This sort of step missed our check against measurements. Against 4 measured apparent activation energies, of silanes with silica's OH and of water with Al–CH₃, with zero-point terms added, r²SCAN+rVV10 was off by 0.27 eV on average (31% of their mean size), and too low in 2. On the same structures the error was 0.26 eV (30%) in HSE06-D3(BJ), 0.28 eV (33%) in rev-vdW-DF2, 0.48 eV (56%) in RPBE. Of 5 differences over 0.3 eV between those cases, r²SCAN+rVV10 had the right sign in 3, and was off by 0.45 eV (55%) on average. One reference was measured in supercritical CO₂, and one is our slope through two measured rates. No barrier of a metal precursor, or on a nitride, was checked. As a rough test of energies, one molecule's ligand exchanges in r²SCAN+rVV10 released this share of a whole cycle's measured heat, which includes the film's condensation: 72% for Al₂O₃. RPBE has no dispersion term, so can put a state that dispersion binds, as it does a large adsorbed molecule, far too high. The methods' agreement is therefore also counted without it. A value “on a cluster” is a hybrid's on the slab, corrected to the named method on a cluster that is cut from it, and so isn't independent of that hybrid's."], "members": [{"member": "Et", "r²SCAN+rVV10": -0.27, "CCSD(T) on a cluster": -0.1, "HSE06-D3(BJ)": -0.24, "rev-vdW-DF2": -0.16, "RPBE": 0.94, "ωB97M-V": -0.12}, {"member": "Me", "r²SCAN+rVV10": -0.09, "CCSD(T) on a cluster": 0.12, "HSE06-D3(BJ)": -0.05, "rev-vdW-DF2": 0.01, "RPBE": 0.8, "ωB97M-V": 0.11}], "agreement": {"margin": 0.03, "all methods but CCSD(T) on a cluster and RPBE": {"on_each_member's_sign": {"agree": 1, "disagree": 1}, "on_each_pair's_order": {"agree": 1, "disagree": 0}}, "all methods": {"on_each_member's_sign": {"agree": 0, "disagree": 2}, "on_each_pair's_order": {"agree": 0, "disagree": 1}}, "HSE06-D3(BJ) against r²SCAN+rVV10": {"on_each_member's_sign": {"agree": 2, "disagree": 0}, "on_each_pair's_order": {"agree": 1, "disagree": 0}, "mean_difference": 0.035, "mean_absolute_difference_as_percent_of_the_mean_size": 19.4, "mean_absolute_difference_in_changes_between_members_as_percent_of_their_mean_size": 5.6}, "rev-vdW-DF2 against r²SCAN+rVV10": {"on_each_member's_sign": {"agree": 1, "disagree": 0, "too_close_to_tell": 1}, "on_each_pair's_order": {"agree": 1, "disagree": 0}, "mean_difference": 0.105, "mean_absolute_difference_as_percent_of_the_mean_size": 58.3, "mean_absolute_difference_in_changes_between_members_as_percent_of_their_mean_size": 5.6}, "ωB97M-V against r²SCAN+rVV10": {"on_each_member's_sign": {"agree": 1, "disagree": 1}, "on_each_pair's_order": {"agree": 1, "disagree": 0}, "mean_difference": 0.175, "mean_absolute_difference_as_percent_of_the_mean_size": 97.2, "mean_absolute_difference_in_changes_between_members_as_percent_of_their_mean_size": 27.8}, "CCSD(T) on a cluster against r²SCAN+rVV10": {"on_each_member's_sign": {"agree": 1, "disagree": 1}, "on_each_pair's_order": {"agree": 1, "disagree": 0}, "mean_difference": 0.19, "mean_absolute_difference_as_percent_of_the_mean_size": 105.6, "mean_absolute_difference_in_changes_between_members_as_percent_of_their_mean_size": 22.2}, "RPBE against r²SCAN+rVV10": {"on_each_member's_sign": {"agree": 0, "disagree": 2}, "on_each_pair's_order": {"agree": 0, "disagree": 1}, "mean_difference": 1.05, "mean_absolute_difference_as_percent_of_the_mean_size": 583.3, "mean_absolute_difference_in_changes_between_members_as_percent_of_their_mean_size": 177.8}}}, {"quantity": "the adsorption energy, in eV", "methods_and_checks": ["Plane-wave PAW DFT on slabs in the DFT code, with no zero-point terms. A learned potential proposed the structures, r²SCAN+rVV10 converged them, and any other method is a single point on those. This sort of step missed our check against measurements. Against 4 measured apparent activation energies, of silanes with silica's OH and of water with Al–CH₃, with zero-point terms added, r²SCAN+rVV10 was off by 0.27 eV on average (31% of their mean size), and too low in 2. On the same structures the error was 0.26 eV (30%) in HSE06-D3(BJ), 0.28 eV (33%) in rev-vdW-DF2, 0.48 eV (56%) in RPBE. Of 5 differences over 0.3 eV between those cases, r²SCAN+rVV10 had the right sign in 3, and was off by 0.45 eV (55%) on average. One reference was measured in supercritical CO₂, and one is our slope through two measured rates. No barrier of a metal precursor, or on a nitride, was checked. As a rough test of energies, one molecule's ligand exchanges in r²SCAN+rVV10 released this share of a whole cycle's measured heat, which includes the film's condensation: 72% for Al₂O₃. RPBE has no dispersion term, so can put a state that dispersion binds, as it does a large adsorbed molecule, far too high. The methods' agreement is therefore also counted without it. A value “on a cluster” is a hybrid's on the slab, corrected to the named method on a cluster that is cut from it, and so isn't independent of that hybrid's."], "members": [{"member": "Et", "r²SCAN+rVV10": -1.0, "CCSD(T) on a cluster": -1.0, "HSE06-D3(BJ)": -1.01, "rev-vdW-DF2": -0.83, "RPBE": 0.28, "ωB97M-V": -1.01}, {"member": "Me", "r²SCAN+rVV10": -0.8, "CCSD(T) on a cluster": -0.8, "HSE06-D3(BJ)": -0.83, "rev-vdW-DF2": -0.64, "RPBE": 0.08, "ωB97M-V": -0.79}], "agreement": {"margin": 0.03, "all methods but CCSD(T) on a cluster and RPBE": {"on_each_member's_sign": {"agree": 2, "disagree": 0}, "on_each_pair's_order": {"agree": 1, "disagree": 0}}, "all methods": {"on_each_member's_sign": {"agree": 0, "disagree": 2}, "on_each_pair's_order": {"agree": 0, "disagree": 1}}, "HSE06-D3(BJ) against r²SCAN+rVV10": {"on_each_member's_sign": {"agree": 2, "disagree": 0}, "on_each_pair's_order": {"agree": 1, "disagree": 0}, "mean_difference": -0.02, "mean_absolute_difference_as_percent_of_the_mean_size": 2.2, "mean_absolute_difference_in_changes_between_members_as_percent_of_their_mean_size": 10.0}, "rev-vdW-DF2 against r²SCAN+rVV10": {"on_each_member's_sign": {"agree": 2, "disagree": 0}, "on_each_pair's_order": {"agree": 1, "disagree": 0}, "mean_difference": 0.165, "mean_absolute_difference_as_percent_of_the_mean_size": 18.3, "mean_absolute_difference_in_changes_between_members_as_percent_of_their_mean_size": 5.0}, "ωB97M-V against r²SCAN+rVV10": {"on_each_member's_sign": {"agree": 2, "disagree": 0}, "on_each_pair's_order": {"agree": 1, "disagree": 0}, "mean_difference": 0.0, "mean_absolute_difference_as_percent_of_the_mean_size": 1.1, "mean_absolute_difference_in_changes_between_members_as_percent_of_their_mean_size": 10.0}, "CCSD(T) on a cluster against r²SCAN+rVV10": {"on_each_member's_sign": {"agree": 2, "disagree": 0}, "on_each_pair's_order": {"agree": 1, "disagree": 0}, "mean_difference": 0.0, "mean_absolute_difference_as_percent_of_the_mean_size": 0.0, "mean_absolute_difference_in_changes_between_members_as_percent_of_their_mean_size": 0.0}, "RPBE against r²SCAN+rVV10": {"on_each_member's_sign": {"agree": 0, "disagree": 2}, "on_each_pair's_order": {"agree": 0, "disagree": 1}, "mean_difference": 1.08, "mean_absolute_difference_as_percent_of_the_mean_size": 120.0, "mean_absolute_difference_in_changes_between_members_as_percent_of_their_mean_size": 200.0}}}, {"quantity": "the reaction energy, in eV", "methods_and_checks": ["Plane-wave PAW DFT on slabs in the DFT code, with no zero-point terms. A learned potential proposed the structures, r²SCAN+rVV10 converged them, and any other method is a single point on those. This sort of step missed our check against measurements. Against 4 measured apparent activation energies, of silanes with silica's OH and of water with Al–CH₃, with zero-point terms added, r²SCAN+rVV10 was off by 0.27 eV on average (31% of their mean size), and too low in 2. On the same structures the error was 0.26 eV (30%) in HSE06-D3(BJ), 0.28 eV (33%) in rev-vdW-DF2, 0.48 eV (56%) in RPBE. Of 5 differences over 0.3 eV between those cases, r²SCAN+rVV10 had the right sign in 3, and was off by 0.45 eV (55%) on average. One reference was measured in supercritical CO₂, and one is our slope through two measured rates. No barrier of a metal precursor, or on a nitride, was checked. As a rough test of energies, one molecule's ligand exchanges in r²SCAN+rVV10 released this share of a whole cycle's measured heat, which includes the film's condensation: 72% for Al₂O₃. RPBE has no dispersion term, so can put a state that dispersion binds, as it does a large adsorbed molecule, far too high. The methods' agreement is therefore also counted without it. A value “on a cluster” is a hybrid's on the slab, corrected to the named method on a cluster that is cut from it, and so isn't independent of that hybrid's."], "members": [{"member": "Et", "r²SCAN+rVV10": -1.94, "HSE06-D3(BJ)": -1.86, "rev-vdW-DF2": -1.78, "RPBE": -0.97, "ωB97M-V": -1.93}, {"member": "Me", "r²SCAN+rVV10": -1.8, "HSE06-D3(BJ)": -1.7, "rev-vdW-DF2": -1.63, "RPBE": -1.04, "ωB97M-V": -1.75}], "agreement": {"margin": 0.03, "all methods but RPBE": {"on_each_member's_sign": {"agree": 2, "disagree": 0}, "on_each_pair's_order": {"agree": 1, "disagree": 0}}, "all methods": {"on_each_member's_sign": {"agree": 2, "disagree": 0}, "on_each_pair's_order": {"agree": 0, "disagree": 1}}, "HSE06-D3(BJ) against r²SCAN+rVV10": {"on_each_member's_sign": {"agree": 2, "disagree": 0}, "on_each_pair's_order": {"agree": 1, "disagree": 0}, "mean_difference": 0.09, "mean_absolute_difference_as_percent_of_the_mean_size": 4.8, "mean_absolute_difference_in_changes_between_members_as_percent_of_their_mean_size": 14.3}, "rev-vdW-DF2 against r²SCAN+rVV10": {"on_each_member's_sign": {"agree": 2, "disagree": 0}, "on_each_pair's_order": {"agree": 1, "disagree": 0}, "mean_difference": 0.165, "mean_absolute_difference_as_percent_of_the_mean_size": 8.8, "mean_absolute_difference_in_changes_between_members_as_percent_of_their_mean_size": 7.1}, "ωB97M-V against r²SCAN+rVV10": {"on_each_member's_sign": {"agree": 2, "disagree": 0}, "on_each_pair's_order": {"agree": 1, "disagree": 0}, "mean_difference": 0.03, "mean_absolute_difference_as_percent_of_the_mean_size": 1.6, "mean_absolute_difference_in_changes_between_members_as_percent_of_their_mean_size": 28.6}, "RPBE against r²SCAN+rVV10": {"on_each_member's_sign": {"agree": 2, "disagree": 0}, "on_each_pair's_order": {"agree": 0, "disagree": 1}, "mean_difference": 0.865, "mean_absolute_difference_as_percent_of_the_mean_size": 46.3, "mean_absolute_difference_in_changes_between_members_as_percent_of_their_mean_size": 150.0}}}]}